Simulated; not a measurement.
{"series": "Core levels after adsorption of O on β-Si₃N₄(0001)", "what_changes": "how the surface is ended", "about": "These values are gathered from the members' own records, and the series may have further members that aren't given here. A pair of members is compared in the methods that have both. The methods disagree on it if two put it in opposite orders, each by more than any stated margin, and it's otherwise too close to tell if one is within that margin. Signs are counted likewise. A percentage is null where the mean size is within the margin. Agreement between methods doesn't show that they're right.", "quantities": [{"quantity": "O 1s binding energy from the clean face's vacuum level, in eV", "methods_and_checks": ["Plane-wave PAW DFT in VASP 6.6.1, as the difference of total energies with and without a core hole, corrected on a surface for the hole's periodic images. Each functional takes the same structure, which r²SCAN+rVV10 in our DFT code relaxed, mostly from a learned potential's proposal. Each element's binding energies are tied to one measured line, so the functionals' agreement on their size shows little, and it's their changes between members that test them. The runs have a frozen core, and on our test molecules r²SCAN's 2p shifts of Al, Si, P and S were on average 6 to 7% larger than all-electron PySCF's, by up to 0.6 eV, and some metals' were off by as large a share or more. A small shift whose initial- and final-state parts nearly cancel can be off by a larger one. A member with unlike atoms of an element gives the sort that its note names. Unless the quantity names an element, that atom can be of another element from one member to the next, as the one that binds comes first. Outside metals each face has its own zero, its vacuum level, so a change of binding energy between faces includes that of their potentials, and spectra wouldn't show it as it stands. Members can differ in their site and coverage, and their own records have the known errors."], "members": [{"member": "bare β-Si₃N₄(0001)", "note": "1s of O, bonded to 2 Si of the surface; its sort is unchecked against measurements", "r²SCAN": 537.25, "HSE06": 537.21, "PBEsol": 537.3}, {"member": "β-Si₃N₄(0001) with 6.0 F and 6.0 NH per nm²", "note": "1s of O, bonded to N and Si of the surface; its sort is unchecked against measurements", "r²SCAN": 537.75, "HSE06": 537.83, "PBEsol": 537.78}, {"member": "β-Si₃N₄(0001) with 6.0 NH₂ and 6.0 NH per nm²", "note": "1s of O, bonded to N of the surface; its sort is unchecked against measurements", "r²SCAN": 534.54, "HSE06": 534.52, "PBEsol": 534.62}, {"member": "β-Si₃N₄(0001) with 6.0 OH and 6.0 NH per nm²", "note": "1s of O, bonded to N and Si of the surface; its own record has a doubt; its sort is unchecked against measurements. Its energy was slow to settle, probably as electrons drifted into a level that the hole pulls down, so every functional's value may include some or all of that transfer.", "r²SCAN": 538.55, "HSE06": 538.61, "PBEsol": 538.57}], "agreement": {"margin": 0.1, "all methods": {"on_each_member's_sign": {"agree": 4, "disagree": 0}, "on_each_pair's_order": {"agree": 6, "disagree": 0}}, "HSE06 against r²SCAN": {"on_each_member's_sign": {"agree": 4, "disagree": 0}, "on_each_pair's_order": {"agree": 6, "disagree": 0}, "mean_difference": 0.02, "mean_absolute_difference_as_percent_of_the_mean_size": 0.0, "mean_absolute_difference_in_changes_between_members_as_percent_of_their_mean_size": 3.5}, "PBEsol against r²SCAN": {"on_each_member's_sign": {"agree": 4, "disagree": 0}, "on_each_pair's_order": {"agree": 6, "disagree": 0}, "mean_difference": 0.045, "mean_absolute_difference_as_percent_of_the_mean_size": 0.0, "mean_absolute_difference_in_changes_between_members_as_percent_of_their_mean_size": 1.6}}}, {"quantity": "shift from the substrate's own line, of a surface atom that the species has changed, in eV", "methods_and_checks": ["Plane-wave PAW DFT in VASP 6.6.1, as the difference of total energies with and without a core hole, corrected on a surface for the hole's periodic images. Each functional takes the same structure, which r²SCAN+rVV10 in our DFT code relaxed, mostly from a learned potential's proposal. Each element's binding energies are tied to one measured line, so the functionals' agreement on their size shows little, and it's their changes between members that test them. The runs have a frozen core, and on our test molecules r²SCAN's 2p shifts of Al, Si, P and S were on average 6 to 7% larger than all-electron PySCF's, by up to 0.6 eV, and some metals' were off by as large a share or more. A small shift whose initial- and final-state parts nearly cancel can be off by a larger one. A member with unlike atoms of an element gives the sort that its note names. Unless the quantity names an element, that atom can be of another element from one member to the next, as the one that binds comes first. Outside metals each face has its own zero, its vacuum level, so a change of binding energy between faces includes that of their potentials, and spectra wouldn't show it as it stands. Members can differ in their site and coverage, and their own records have the known errors."], "members": [{"member": "bare β-Si₃N₄(0001)", "note": "2p3/2 of surface Si bonded to 3 N, and to O of the species; the mean of 1 at 0.68 and 1 at 1.41 in r²SCAN; its sort is unchecked against measurements", "r²SCAN": 1.04, "HSE06": 1.1, "PBEsol": 0.98}, {"member": "β-Si₃N₄(0001) with 6.0 F and 6.0 NH per nm²", "note": "2p3/2 of surface Si bonded to F and 2 N, and to O of the species; its sort is unchecked against measurements", "r²SCAN": 0.93, "HSE06": 0.94, "PBEsol": 0.87}, {"member": "β-Si₃N₄(0001) with 6.0 NH₂ and 6.0 NH per nm²", "note": "1s of surface N bonded to 2 H and Si, and to O of the species; its sort is unchecked against measurements", "r²SCAN": 5.15, "HSE06": 5.15, "PBEsol": 4.99}, {"member": "β-Si₃N₄(0001) with 6.0 OH and 6.0 NH per nm²", "note": "2p3/2 of surface Si bonded to O and 2 N, and to O of the species; its sort is unchecked against measurements", "r²SCAN": 0.86, "HSE06": 0.86, "PBEsol": 0.82}], "agreement": {"margin": 0.1, "all methods": {"on_each_member's_sign": {"agree": 4, "disagree": 0}, "on_each_pair's_order": {"agree": 5, "disagree": 0, "too_close_to_tell": 1}}, "HSE06 against r²SCAN": {"on_each_member's_sign": {"agree": 4, "disagree": 0}, "on_each_pair's_order": {"agree": 5, "disagree": 0, "too_close_to_tell": 1}, "mean_difference": 0.0175, "mean_absolute_difference_as_percent_of_the_mean_size": 0.9, "mean_absolute_difference_in_changes_between_members_as_percent_of_their_mean_size": 1.5}, "PBEsol against r²SCAN": {"on_each_member's_sign": {"agree": 4, "disagree": 0}, "on_each_pair's_order": {"agree": 5, "disagree": 0, "too_close_to_tell": 1}, "mean_difference": -0.08, "mean_absolute_difference_as_percent_of_the_mean_size": 4.0, "mean_absolute_difference_in_changes_between_members_as_percent_of_their_mean_size": 2.8}}}]}